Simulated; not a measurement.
{"formula": "SrS3", "space_group": "P-42_1m", "property": "electronic permittivity and Born charges", "method": {"name": "HSE06 perturbation theory, with the ions held, on the structure from r²SCAN", "program": "dft", "known_error": "In our tests of HSE06 on 19 crystals without moments, the electronic permittivity was typically 2% from the measured one, and at worst 35% too low."}, "notes": ["The indices and the reflectance, at normal incidence, hold well below the gap and above the vibrations, and the polarisability is by Clausius and Mossotti's relation. A single permittivity is a mean over directions, and the single index and the reflectance follow from the mean electronic permittivity. The principal indices are listed lowest first, and the birefringence is their spread.", "Tensors have x along a and y in the plane of a and b, and a Born tensor is that of the atom at its site's listed position, with a row for each direction of the field. An element's sites are numbered in the structure's order.", "The structure's stability wasn't tested in HSE06.", "The remaining notes are on the crystal's structure and ground state.", "The gap in r²SCAN is typically 20 to 30% too narrow, by our tests."], "caution": "The crystal's structure or ground state is in some doubt; see the notes after the results.", "structure": {"cell": {"a": 6.752, "c": 3.961}, "sites": [["Sr", "2a", 0, 0, 0], ["S", "2c", 0, 0.5, 0.1936], ["S", "4e", 0.1846, 0.6846, 0.4734]], "relaxed_in": "r²SCAN", "starting_structure": "a calculated one from the Materials Cloud three-dimensional crystals database, as copied in the data set Massive Atomic Diversity"}, "values": {"electronic_permittivity": 5.38, "refractive_index": 2.32, "principal_refractive_indices": [2.222, 2.368, 2.368], "birefringence": 0.145, "reflectance_below_the_gap": 0.158, "electronic_polarisability_Å3_per_formula_unit": 12.8, "electronic_permittivity_tensor": [[5.61, 0, 0], [0, 5.61, 0], [0, 0, 4.94]], "born_charges_e": [{"site": "Sr", "mean": 2.83, "tensor": [[2.89, 0.45, 0], [-0.45, 2.89, 0], [0, 0, 2.71]]}, {"site": "S1", "mean": 0.02, "tensor": [[-0.17, 1.0, 0], [1.0, -0.17, 0], [0, 0, 0.41]]}, {"site": "S2", "mean": -1.43, "tensor": [[-1.36, 0.11, -0.19], [0.11, -1.36, -0.19], [0, 0, -1.56]]}]}, "ground_state": {"method": "r²SCAN", "program": "dft", "energy_above_hull_meV_per_atom": 40, "magnetic_order": "none"}, "notes_on_the_results": {"notes": ["The remaining notes are on the crystal's structure and ground state.", "Another structure of this formula, one from the Materials Project in space group Aea2, lies 7 meV per atom below the crystal."]}, "run_times": {"this_property": ["HSE06 single point (8 atoms, 24 k-points): 8 s on 16 vCPUs (AMD EPYC).", "HSE06 DFPT permittivity and Born charges with their ground state (8 atoms, 24 k-points, 96-point k-mesh for the field's response in a reduced basis, 360-point k-mesh for the sum of the electric susceptibility, 12-point k-mesh for the exact exchange in that response): 6.2 min on 32 vCPUs (AMD EPYC).", "Together these used 3.4 vCPU-hours."]}}